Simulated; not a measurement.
{"formula": "LiBa3Os2O9", "space_group": "P6_3/mmc", "property": "electric field gradients and quadrupole couplings", "method": {"name": "r²SCAN", "program": "dft", "known_error": "These runs use the DFT code's usual PAW data, as the ground state did."}, "notes": ["The gradients are for atoms at rest. Vzz is the tensor's principal value of largest size. A coupling is the size of eQVzz/h, for the isotope's tabulated quadrupole moment Q (Stone, IAEA, INDC(NDS)-0833, 2021). A site's number counts its element's sites in the structure's order.", "Spin–orbit coupling is left out, which can move the gradients at and beside Os. In our tests it moved some heavy elements' by next to nothing, and Bi's in Bi₂Se₃ by over half.", "We haven't compared a gradient at Os with measurement, so the known error doesn't cover it.", "The gradients are those of the magnetic state, whose order, uneven filling of the orbitals or slight distortion can give a site a gradient or an asymmetry that the structure's symmetry forbids. Where it makes a site's atoms differ, the largest is given. An NQR line leaves out the hyperfine field of that order, which would split it.", "The gradient at Os depends on how its open d shell is filled, which spin–orbit coupling, left out here, can change. In our tests on four salts of Fe with nearly degenerate d orbitals, the splittings were mostly 1.6 to 3 times too large.", "The remaining notes are on the crystal's structure and ground state.", "A real form can lie above another if it is made at high pressure or temperature. DFT can also misrank two forms, as r²SCAN puts rutile above anatase, and hcp Co above bcc.", "Without a U, r²SCAN can turn an insulating oxide or halide with moments into a metal.", "The magnetic orders were compared without spin–orbit coupling, which is strong on Os, and can change which is lowest.", "r²SCAN can give a metal moments that are too large, or that the real one lacks, and can choose the wrong order."], "caution": "Some of these results are doubtful; see the notes after them.", "values": {"sites": {"Li": {"Vzz_1e21_V_per_m2": 0.02}, "Ba1": {"Vzz_1e21_V_per_m2": -0.87, "asymmetry": 0.0, "isotope": "137Ba", "quadrupole_coupling_size_MHz": 4.97, "highest_NQR_line_MHz": 2.48}, "Ba2": {"Vzz_1e21_V_per_m2": -0.28, "asymmetry": 0.0, "isotope": "137Ba", "quadrupole_coupling_size_MHz": 1.61, "highest_NQR_line_MHz": 0.803}, "Os": {"Vzz_1e21_V_per_m2": -4.6, "asymmetry": 0.0, "Vzz_axis": "along c", "isotope": "189Os", "quadrupole_coupling_size_MHz": 95.7, "highest_NQR_line_MHz": 47.8}, "O1": {"Vzz_1e21_V_per_m2": -3.7, "asymmetry": 0.13, "isotope": "17O", "quadrupole_coupling_size_MHz": 2.29, "highest_NQR_line_MHz": 0.685}, "O2": {"Vzz_1e21_V_per_m2": 5.18, "asymmetry": 0.44, "isotope": "17O", "quadrupole_coupling_size_MHz": 3.21, "highest_NQR_line_MHz": 0.928}}}, "structure": {"cell": {"a": 5.82, "c": 14.042}, "sites": [["Li", "2a", 0, 0, 0], ["Ba", "2b", 0, 0, 0.25], ["Ba", "4f", "1/3", "2/3", 0.0867], ["Os", "4f", "1/3", "2/3", 0.6604], ["O", "6h", 0.5075, 0.015, 0.25], ["O", "12k", 0.1768, 0.3536, 0.588]], "relaxed_in": "r²SCAN", "starting_structure": "a measured one from the Crystallography Open Database"}, "ground_state": {"method": "r²SCAN", "program": "dft", "energy_above_hull_meV_per_atom": 15, "magnetic_order": "ferromagnetic"}, "notes_on_the_results": {"notes": ["By Löwdin's projections in the DFT code, Os's d orbitals hold 5.77 electrons, and dxy + dx²−y² − (dxz + dyz)/2 − dz² is −0.07, with z along the axis of Vzz. These counts move charge from anions to cations, so they compare only between sites with like neighbours, and to about 0.03 electron. A positive imbalance makes Vzz more positive, but uneven p orbitals, which aren't counted, often outweigh it.", "At Li, Ba1, Ba2, O1 and O2, a coarser mesh of k-points may change the gradient by up to a quarter, or by 0.04 × 10²¹ V/m² where it is small.", "At Li the asymmetry comes out as 0.00, and 7Li's coupling and highest NQR line as 0.02 and 0.01 MHz. Only Vzz is given as a value, and it shows only that the gradient is near zero, since in a metal so small a one may be mostly the k-mesh's noise.", "The remaining notes are on the crystal's structure and ground state.", "The crystal lies 15 meV per atom above another structure of this formula, one from Alexandria in space group P-3m1.", "The Os ions lie on a symmetry axis and, by a rough count from the net moment, may have their d level partly filled. Uniform strains that split it led to no clearly lower state, but no run started from a Jahn–Teller distortion that alternates from ion to ion. So r²SCAN could have missed a gap that needs such a distortion, or an order of the orbitals or charges.", "The ground state's Fermi level lies about 0.3 eV below a gap of about 0.5 eV, with 2 holes between them for every 30 atoms."]}, "run_times": {"this_property": ["r²SCAN single point with electric field gradients (30 atoms, 324 k-points, spin-polarised): 2.7 min on 4 vCPUs (Intel Xeon).", "r²SCAN single point with electric field gradients on a coarser k-mesh as a check (30 atoms, 147 k-points, spin-polarised): 2.7 min on 4 vCPUs (Intel Xeon).", "r²SCAN single point (30 atoms, 400 k-points, spin-polarised): 59 s on 16 vCPUs (AMD EPYC).", "Together these used 37 vCPU-minutes."]}}